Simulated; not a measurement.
{"series": "Impurities in place of the oxide's cation in the middle of the oxide, in a stack of monoclinic HfO₂(001) between Ti₃AlC(001) electrodes, by the element", "what_changes": "the element", "about": "These values are gathered from the members' own records, and the series may have further members that aren't given here. A pair of members is compared in the methods that have both. The methods disagree on it if two put it in opposite orders, each by more than any stated margin, and it's otherwise too close to tell if one is within that margin. Signs are counted likewise. A percentage is null where the mean size is within the margin. Agreement between methods doesn't show that they're right.", "quantities": [{"quantity": "the formation energy at the electrode's Fermi level, with atoms from their elements, in eV", "methods_and_checks": ["Plane-wave PAW DFT, with waves that fade out about a cutoff of 510 eV and end at 561, a shifted 2×2×1 k-mesh and 0.2 eV of Gaussian smearing, extrapolated to none. The meta-GGA r²SCAN relaxed all the atoms, and so did the screened hybrid HSE06 for a defect that was put over 3.5 Å into the oxide. The other values, with the meta-GGA LAK's and the GGA PBEsol's, are single points on r²SCAN's structures. Each functional's last run had a search for lower electronic states, and a free spin unless a note says otherwise. A hybrid gives the oxide the widest gap of these, and is the least suited to the metal. Against 10 measured barriers for electrons, in stacks with stoichiometric interfaces, HSE06 was 1.34 eV off on average (42% of their size), mostly too low. That failed our check, as it did no better between like cases than predicting no change. Against 8 measured barriers for electrons, in stacks with oxidised interfaces, HSE06 was 0.80 eV off on average (25% of their size), mostly too low. That failed our check, as it did no better between like cases than predicting no change. A defect's shift of the barrier had the measured sign in 9 of 9 cases in HSE06, as a median over sites, though 7 of those medians were under 0.1 eV. No formation energy or size of a shift was checked. The cell is neutral, so any charge on the defect comes from the electrodes, whose Fermi level sets it. Every value is for this cell's 7.5 × 10¹³ defects per cm², with no correction to a lone defect. Inside the oxide that density favours smaller charges, lowers a positive defect's levels and raises a negative one's. No value has vibrations or temperature. The site lies 8.3 Å from the electrode's outer plane at interface 2, in the monoclinic HfO₂, where Hf197 had seven O."], "members": [{"member": "Al", "note": "Its charge state is −1 in HSE06, LAK and r²SCAN. With a free spin HSE06 makes a false magnet of this electrode (0.12 μB on its average atom), so its values here have no spin. In LAK the spins of far atoms differ from the clean stack's, which adds noise to that energy.", "HSE06": 1.67, "LAK": 1.73, "r²SCAN": 1.71}, {"member": "La", "note": "Its charge state is −1 in HSE06, LAK and r²SCAN. With a free spin HSE06 makes a false magnet of this electrode (0.12 μB on its average atom), so its values here have no spin. In LAK and r²SCAN the spins of far atoms differ from the clean stack's, which adds noise to that energy.", "HSE06": 0.19, "LAK": 0.6, "r²SCAN": 0.37}, {"member": "Ti", "note": "Its charge state is −1 in HSE06, LAK and r²SCAN. With a free spin HSE06 makes a false magnet of this electrode (0.12 μB on its average atom), which its values here include. In HSE06 and LAK the spins of far atoms differ from the clean stack's, which adds noise to that energy.", "HSE06": 0.66, "LAK": 1.01, "r²SCAN": 1.12}], "agreement": {"margin": 0.05, "all methods": {"on_each_member's_sign": {"agree": 3, "disagree": 0}, "on_each_pair's_order": {"agree": 3, "disagree": 0}}, "LAK against HSE06": {"on_each_member's_sign": {"agree": 3, "disagree": 0}, "on_each_pair's_order": {"agree": 3, "disagree": 0}, "mean_difference": 0.273, "mean_absolute_difference_as_percent_of_the_mean_size": 32.5, "mean_absolute_difference_in_changes_between_members_as_percent_of_their_mean_size": 23.6}, "r²SCAN against HSE06": {"on_each_member's_sign": {"agree": 3, "disagree": 0}, "on_each_pair's_order": {"agree": 3, "disagree": 0}, "mean_difference": 0.227, "mean_absolute_difference_as_percent_of_the_mean_size": 27.0, "mean_absolute_difference_in_changes_between_members_as_percent_of_their_mean_size": 28.4}}}]}